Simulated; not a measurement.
{"material": "In₀.₁₂₅Al₀.₈₇₅N/Al₀.₅₆₂₅Ga₀.₄₃₇₅N on AlN(0001)", "family": "junctions of wurtzite nitrides and oxides", "design": {"substrate": "AlN", "face": "0001", "first": "In0.125Al0.875N", "second": "Al0.5625Ga0.4375N"}, "junction": "In₀.₁₂₅Al₀.₈₇₅N/Al₀.₅₆₂₅Ga₀.₄₃₇₅N on AlN(0001)", "substrate": "AlN", "face": "0001", "method": "VASP. Each layer is strained to the substrate's lattice and relaxed in r²SCAN+rVV10. Its band edges are HSE06's, plus the shift that spin–orbit coupling gives the valence edge in r²SCAN. A superlattice of the two, relaxed in r²SCAN, lines them up. An alloy's conduction edge is the centre of its lowest unfolded valley.", "check_against_measurements": {"summary": "Against ten measured wurtzite junctions, all with GaN or ZnO as one side, changes in the barrier for holes were worse than predicting none. That comes from ScAlN on GaN, which missed a second-hand value (Jin et al., 2020, as quoted by Lonergan et al., 2026) by 0.79 eV. Our DFT code gives the same barrier within 0.01, and the cause is unchecked. Scandium was left out of these rules after that was seen. The other nine missed by 0.07 on average, where their measured barriers average only 0.11 and none is over 0.25, so they miss the bar too. Of four barriers for electrons, two came out at about half the measured value, and one at over twice it. Larger barriers are unchecked, and the gaps weren't scored.", "properties": {"barrier for electrons": {"bar": "missed, with only four measured junctions against the six needed, which were 0.18 eV off on barriers that average 0.33", "least_change_taken_as_resolved": "0.35 eV"}, "barrier for holes": {"bar": "missed, with an error in a change of 0.25 eV, or 0.09 without one junction with scandium, where predicting no change has 0.17 and the bar is half of that", "least_change_taken_as_resolved": "0.35 eV"}}, "failed": {"barrier for holes, counting one junction with scandium, which was then left out of the family": "an error in a change of 0.25 eV, against a bar of 0.09 and 0.17 for predicting no change"}}, "limits": "The atoms are at rest and the interfaces abrupt. Each layer is taken as coherent and uniform, whether or not it could be grown so. This method's gaps are mostly too small, by up to about 0.3 eV in cubic III–V compounds, 0.5 in cubic II–VI ones and 0.9 in ZnO, so it can close a narrow gap that is really open. On this polar face the layers' polarisation gives them fields. The barriers are the steps at the interfaces, without those. An alloy's small cell can split its top valence bands without any strain, which lifts its valence edge. The small cell also mixes the valleys, so the conduction edge can lie 0.3 eV above the cell's lowest level, and is then uncertain by about 0.1. The line-up is the mean over two cuts of the alloy's cell, of which the first is shown.", "definition": "A barrier is the step in energy that a carrier meets in passing from the first layer into the second, as the mean of the superlattice's two interfaces. For electrons it is the second layer's conduction edge less the first's, and for holes the first layer's valence edge less the second's.", "barriers_eV": {"HSE06": {"electrons": 0.109, "holes": -0.033}, "HSE06 with spin–orbit coupling": {"electrons": 0.109, "holes": -0.032}}, "alignment_as_calculated": "of type II, with electrons in the first layer and holes in the second, whose edges lie 4.43 eV apart, though its smaller barrier is near enough to zero for the method's error to change the type", "fields_along_0001_in_the_superlattices_layers_MV_per_cm": [0.5, -0.0], "first_layer": {"material": "In0.125Al0.875N", "cell": "one special quasirandom structure of 32 atoms", "unstrained_a_by_Vegards_law_A": 3.157, "mean_strain_in_plane_percent": -1.74, "strain_along_growth_axis_percent": 1.14, "mean_tensile_stress_in_plane_GPa": -8.2, "mean_bond_lengths_A": {"Al–N": 1.885, "In–N": 2.076}, "band_gap_eV": {"HSE06": 4.462, "HSE06 with spin–orbit coupling": 4.462}, "HSE06_valleys_above_conduction_edge_eV": {"Γ": [0.0], "U": [1.21, 1.26, 1.21], "K": [1.4], "M": [2.06, 2.16, 2.06]}, "r2SCAN_splitting_of_top_two_valence_bands_by_strain_and_the_cells_low_symmetry_eV": 0.077, "structure_before_relaxing": {"cell_A": [[6.204, 0.0, 0.0], [-3.102, 5.373, 0.0], [0.0, 0.0, 10.233]], "symbols": ["In", "N", "Al", "N", "Al", "N", "Al", "N", "Al", "N", "In", "N", "Al", "N", "Al", "N", "Al", "N", "Al", "N", "Al", "N", "Al", "N", "Al", "N", "Al", "N", "Al", "N", "Al", "N"], "positions_A": [[-0.0, 1.791, 1.279], [-0.0, 1.791, 3.198], [1.551, 0.895, 3.838], [1.551, 0.895, 0.64], [-0.0, 1.791, 6.396], [-0.0, 1.791, 8.315], [1.551, 0.895, 8.954], [1.551, 0.895, 5.756], [-1.551, 4.477, 1.279], [-1.551, 4.477, 3.198], [-0.0, 3.582, 3.838], [-0.0, 3.582, 0.64], [-1.551, 4.477, 6.396], [-1.551, 4.477, 8.315], [-0.0, 3.582, 8.954], [-0.0, 3.582, 5.756], [3.102, 1.791, 1.279], [3.102, 1.791, 3.198], [4.653, 0.895, 3.838], [4.653, 0.895, 0.64], [3.102, 1.791, 6.396], [3.102, 1.791, 8.315], [4.653, 0.895, 8.954], [4.653, 0.895, 5.756], [1.551, 4.477, 1.279], [1.551, 4.477, 3.198], [3.102, 3.582, 3.838], [3.102, 3.582, 0.64], [1.551, 4.477, 6.396], [1.551, 4.477, 8.315], [3.102, 3.582, 8.954], [3.102, 3.582, 5.756]]}, "structure_after_relaxing": {"cell_A": [[6.204, 0.0, 0.0], [-3.102, 5.373, 0.0], [0.0, 0.0, 10.241]], "symbols": ["In", "N", "Al", "N", "Al", "N", "Al", "N", "Al", "N", "In", "N", "Al", "N", "Al", "N", "Al", "N", "Al", "N", "Al", "N", "Al", "N", "Al", "N", "Al", "N", "Al", "N", "Al", "N"], "positions_A": [[-0.0, 1.782, 1.286], [-0.0, 1.664, 3.379], [1.564, 0.88, 3.88], [1.681, 0.839, 0.543], [0.0, 1.753, 6.446], [-0.0, 1.773, 8.353], [1.572, 0.89, 8.92], [1.561, 0.873, 5.794], [-1.556, 4.494, 1.21], [-1.668, 4.561, 3.104], [0.0, 3.639, 3.927], [0.0, 3.721, 0.556], [-1.578, 4.474, 6.457], [-1.576, 4.475, 8.335], [0.0, 3.596, 8.904], [0.0, 3.576, 6.029], [3.102, 1.781, 1.258], [3.102, 1.789, 3.208], [4.64, 0.88, 3.88], [4.523, 0.839, 0.543], [3.102, 1.793, 6.39], [3.102, 1.802, 8.282], [4.632, 0.89, 8.92], [4.643, 0.873, 5.794], [1.556, 4.494, 1.21], [1.668, 4.561, 3.104], [3.102, 3.6, 3.799], [3.102, 3.569, 0.624], [1.578, 4.474, 6.457], [1.576, 4.475, 8.335], [3.102, 3.57, 8.959], [3.102, 3.583, 5.736]]}}, "second_layer": {"material": "Al0.5625Ga0.4375N", "cell": "one special quasirandom structure of 32 atoms", "unstrained_a_by_Vegards_law_A": 3.137, "mean_strain_in_plane_percent": -1.12, "strain_along_growth_axis_percent": 0.74, "mean_tensile_stress_in_plane_GPa": -5.2, "mean_bond_lengths_A": {"Al–N": 1.882, "Ga–N": 1.933}, "band_gap_eV": {"HSE06": 4.539, "HSE06 with spin–orbit coupling": 4.539}, "HSE06_valleys_above_conduction_edge_eV": {"Γ": [0.0], "U": [1.28, 1.28, 1.27], "K": [1.61], "M": [2.23, 2.23, 2.22]}, "r2SCAN_splitting_of_top_two_valence_bands_by_strain_and_the_cells_low_symmetry_eV": 0.022, "structure_before_relaxing": {"cell_A": [[6.204, 0.0, 0.0], [-3.102, 5.373, 0.0], [0.0, 0.0, 10.192]], "symbols": ["Al", "N", "Al", "N", "Ga", "N", "Al", "N", "Ga", "N", "Al", "N", "Al", "N", "Ga", "N", "Al", "N", "Ga", "N", "Al", "N", "Ga", "N", "Ga", "N", "Al", "N", "Al", "N", "Ga", "N"], "positions_A": [[-0.0, 1.791, 1.274], [-0.0, 1.791, 3.185], [1.551, 0.895, 3.822], [1.551, 0.895, 0.637], [-0.0, 1.791, 6.37], [-0.0, 1.791, 8.281], [1.551, 0.895, 8.918], [1.551, 0.895, 5.733], [-1.551, 4.477, 1.274], [-1.551, 4.477, 3.185], [-0.0, 3.582, 3.822], [-0.0, 3.582, 0.637], [-1.551, 4.477, 6.37], [-1.551, 4.477, 8.281], [-0.0, 3.582, 8.918], [-0.0, 3.582, 5.733], [3.102, 1.791, 1.274], [3.102, 1.791, 3.185], [4.653, 0.895, 3.822], [4.653, 0.895, 0.637], [3.102, 1.791, 6.37], [3.102, 1.791, 8.281], [4.653, 0.895, 8.918], [4.653, 0.895, 5.733], [1.551, 4.477, 1.274], [1.551, 4.477, 3.185], [3.102, 3.582, 3.822], [3.102, 3.582, 0.637], [1.551, 4.477, 6.37], [1.551, 4.477, 8.281], [3.102, 3.582, 8.918], [3.102, 3.582, 5.733]]}, "structure_after_relaxing": {"cell_A": [[6.204, 0.0, 0.0], [-3.102, 5.373, 0.0], [0.0, 0.0, 10.199]], "symbols": ["Al", "N", "Al", "N", "Ga", "N", "Al", "N", "Ga", "N", "Al", "N", "Al", "N", "Ga", "N", "Al", "N", "Ga", "N", "Al", "N", "Ga", "N", "Ga", "N", "Al", "N", "Al", "N", "Ga", "N"], "positions_A": [[0.009, 1.787, 1.278], [0.037, 1.81, 3.177], [1.554, 0.9, 3.82], [1.554, 0.93, 0.623], [0.01, 1.79, 6.368], [0.034, 1.77, 8.307], [1.557, 0.893, 8.92], [1.587, 0.879, 5.705], [-1.553, 4.483, 1.301], [-1.553, 4.477, 3.256], [-0.002, 3.576, 3.831], [-0.002, 3.547, 0.659], [-1.551, 4.482, 6.342], [-1.552, 4.522, 8.24], [-0.004, 3.59, 8.915], [-0.002, 3.615, 5.72], [3.093, 1.789, 1.28], [3.064, 1.814, 3.172], [4.651, 0.905, 3.825], [4.651, 0.932, 0.688], [3.094, 1.792, 6.359], [3.064, 1.77, 8.247], [4.644, 0.895, 8.926], [4.62, 0.882, 5.769], [1.553, 4.473, 1.301], [1.554, 4.436, 3.245], [3.105, 3.573, 3.841], [3.105, 3.544, 0.649], [1.552, 4.471, 6.342], [1.55, 4.479, 8.228], [3.104, 3.581, 8.904], [3.105, 3.577, 5.741]]}}, "superlattice_before_relaxing": {"cell_A": [[6.204, 0.0, 0.0], [-3.102, 5.373, 0.0], [0.0, 0.0, 30.66]], "symbols": ["In", "N", "Al", "N", "Al", "N", "Al", "N", "Al", "N", "In", "N", "Al", "N", "Al", "N", "Al", "N", "Al", "N", "Al", "N", "Al", "N", "Al", "N", "Al", "N", "Al", "N", "Al", "N", "In", "N", "Al", "N", "Al", "N", "In", "N", "Al", "N", "Al", "N", "Al", "N", "Al", "N", "Al", "N", "Al", "N", "Ga", "N", "Al", "N", "Ga", "N", "Al", "N", "Al", "N", "Ga", "N", "Al", "N", "Ga", "N", "Al", "N", "Ga", "N", "Ga", "N", "Al", "N", "Al", "N", "Ga", "N", "Al", "N", "Al", "N", "Ga", "N", "Al", "N", "Al", "N", "Ga", "N", "Ga", "N", "Al", "N"], "positions_A": [[0.0, 1.782, 1.286], [0.0, 1.664, 3.379], [1.564, 0.88, 3.88], [1.681, 0.839, 0.543], [-0.0, 1.753, 6.446], [-0.0, 1.773, 8.353], [1.572, 0.89, 8.92], [1.561, 0.873, 5.794], [-1.556, 4.494, 1.21], [-1.668, 4.561, 3.104], [-0.0, 3.639, 3.927], [-0.0, 3.721, 0.556], [-1.578, 4.474, 6.457], [-1.576, 4.475, 8.335], [0.0, 3.596, 8.904], [0.0, 3.576, 6.029], [3.102, 1.781, 1.258], [3.102, 1.789, 3.208], [4.64, 0.88, 3.88], [4.523, 0.839, 0.543], [3.102, 1.793, 6.39], [3.102, 1.802, 8.282], [4.632, 0.89, 8.92], [4.643, 0.873, 5.794], [1.556, 4.494, 1.21], [1.668, 4.561, 3.104], [3.102, 3.6, 3.799], [3.102, 3.569, 0.624], [1.578, 4.474, 6.457], [1.576, 4.475, 8.335], [3.102, 3.57, 8.959], [3.102, 3.583, 5.736], [0.0, 1.782, 11.527], [0.0, 1.664, 13.62], [1.564, 0.88, 14.121], [1.681, 0.839, 10.785], [-1.556, 4.494, 11.451], [-1.668, 4.561, 13.345], [-0.0, 3.639, 14.168], [-0.0, 3.721, 10.798], [3.102, 1.781, 11.499], [3.102, 1.789, 13.449], [4.64, 0.88, 14.121], [4.523, 0.839, 10.785], [1.556, 4.494, 11.451], [1.668, 4.561, 13.345], [3.102, 3.6, 14.04], [3.102, 3.569, 10.865], [0.009, 1.787, 16.64], [0.037, 1.81, 18.539], [1.554, 0.9, 19.182], [1.554, 0.93, 15.985], [0.01, 1.79, 21.73], [0.034, 1.77, 23.669], [1.557, 0.893, 24.282], [1.587, 0.879, 21.067], [-1.553, 4.483, 16.663], [-1.553, 4.477, 18.618], [-0.002, 3.576, 19.193], [-0.002, 3.547, 16.021], [-1.551, 4.482, 21.704], [-1.552, 4.522, 23.602], [-0.004, 3.59, 24.277], [-0.002, 3.615, 21.082], [3.093, 1.789, 16.642], [3.064, 1.814, 18.534], [4.651, 0.905, 19.187], [4.651, 0.932, 16.05], [3.094, 1.792, 21.721], [3.064, 1.77, 23.609], [4.644, 0.895, 24.288], [4.62, 0.882, 21.131], [1.553, 4.473, 16.663], [1.554, 4.436, 18.606], [3.105, 3.573, 19.203], [3.105, 3.544, 16.011], [1.552, 4.471, 21.704], [1.55, 4.479, 23.59], [3.104, 3.581, 24.266], [3.105, 3.577, 21.103], [0.009, 1.787, 26.838], [0.037, 1.81, 28.738], [1.554, 0.9, 29.381], [1.554, 0.93, 26.184], [-1.553, 4.483, 26.861], [-1.553, 4.477, 28.817], [-0.002, 3.576, 29.392], [-0.002, 3.547, 26.22], [3.093, 1.789, 26.841], [3.064, 1.814, 28.733], [4.651, 0.905, 29.386], [4.651, 0.932, 26.249], [1.553, 4.473, 26.862], [1.554, 4.436, 28.805], [3.105, 3.573, 29.402], [3.105, 3.544, 26.21]]}, "superlattice_after_relaxing": {"cell_A": [[6.204, 0.0, 0.0], [-3.102, 5.373, 0.0], [0.0, 0.0, 30.66]], "symbols": ["In", "N", "Al", "N", "Al", "N", "Al", "N", "Al", "N", "In", "N", "Al", "N", "Al", "N", "Al", "N", "Al", "N", "Al", "N", "Al", "N", "Al", "N", "Al", "N", "Al", "N", "Al", "N", "In", "N", "Al", "N", "Al", "N", "In", "N", "Al", "N", "Al", "N", "Al", "N", "Al", "N", "Al", "N", "Al", "N", "Ga", "N", "Al", "N", "Ga", "N", "Al", "N", "Al", "N", "Ga", "N", "Al", "N", "Ga", "N", "Al", "N", "Ga", "N", "Ga", "N", "Al", "N", "Al", "N", "Ga", "N", "Al", "N", "Al", "N", "Ga", "N", "Al", "N", "Al", "N", "Ga", "N", "Ga", "N", "Al", "N"], "positions_A": [[0.01, 1.788, 1.315], [-0.001, 1.672, 3.402], [1.563, 0.887, 3.895], [1.681, 0.847, 0.552], [-0.001, 1.757, 6.446], [-0.001, 1.777, 8.349], [1.571, 0.893, 8.912], [1.561, 0.877, 5.802], [-1.558, 4.503, 1.225], [-1.673, 4.571, 3.116], [-0.004, 3.65, 3.936], [0.001, 3.726, 0.592], [-1.578, 4.478, 6.461], [-1.577, 4.478, 8.332], [-0.001, 3.6, 8.897], [-0.001, 3.581, 6.034], [3.096, 1.793, 1.278], [3.097, 1.797, 3.224], [4.637, 0.887, 3.89], [4.526, 0.847, 0.612], [3.102, 1.797, 6.393], [3.101, 1.807, 8.279], [4.631, 0.893, 8.912], [4.641, 0.877, 5.799], [1.56, 4.495, 1.236], [1.67, 4.565, 3.124], [3.102, 3.607, 3.816], [3.103, 3.577, 0.634], [1.577, 4.478, 6.459], [1.576, 4.479, 8.331], [3.101, 3.574, 8.952], [3.102, 3.588, 5.744], [-0.001, 1.783, 11.505], [-0.002, 1.665, 13.592], [1.563, 0.885, 14.093], [1.68, 0.841, 10.77], [-1.557, 4.498, 11.435], [-1.671, 4.566, 13.325], [-0.003, 3.641, 14.138], [-0.001, 3.725, 10.786], [3.101, 1.783, 11.48], [3.101, 1.788, 13.419], [4.637, 0.886, 14.097], [4.521, 0.841, 10.77], [1.554, 4.498, 11.437], [1.667, 4.566, 13.328], [3.101, 3.598, 14.005], [3.1, 3.572, 10.854], [0.002, 1.747, 16.667], [0.035, 1.779, 18.562], [1.558, 0.891, 19.194], [1.562, 0.909, 16.0], [0.013, 1.785, 21.726], [0.037, 1.767, 23.664], [1.557, 0.89, 24.276], [1.594, 0.874, 21.074], [-1.585, 4.475, 16.707], [-1.567, 4.468, 18.65], [-0.0, 3.561, 19.181], [-0.003, 3.538, 16.224], [-1.545, 4.475, 21.703], [-1.547, 4.519, 23.598], [-0.002, 3.584, 24.271], [0.001, 3.608, 21.076], [3.098, 1.788, 16.627], [3.067, 1.811, 18.528], [4.646, 0.896, 19.208], [4.641, 0.911, 16.009], [3.095, 1.784, 21.732], [3.066, 1.764, 23.613], [4.649, 0.892, 24.281], [4.619, 0.876, 21.144], [1.583, 4.472, 16.701], [1.57, 4.431, 18.635], [3.106, 3.56, 19.233], [3.103, 3.538, 15.926], [1.55, 4.463, 21.706], [1.55, 4.476, 23.588], [3.106, 3.58, 24.252], [3.106, 3.566, 21.122], [0.011, 1.789, 26.836], [0.038, 1.819, 28.743], [1.571, 0.902, 29.347], [1.552, 0.932, 26.175], [-1.554, 4.483, 26.841], [-1.558, 4.479, 28.792], [-0.0, 3.6, 29.372], [-0.002, 3.546, 26.211], [3.095, 1.793, 26.816], [3.064, 1.827, 28.696], [4.633, 0.906, 29.35], [4.655, 0.934, 26.24], [1.558, 4.472, 26.84], [1.56, 4.439, 28.778], [3.104, 3.575, 29.383], [3.107, 3.546, 26.189]]}, "run_times": ["r²SCAN+rVV10 relaxation of a strained layer in VASP, 2 runs (32 atoms): 714 to 1,829 s each on 16 vCPUs (AMD EPYC).", "r²SCAN and HSE06 levels of a strained layer in VASP, 2 runs (32 atoms): 829 to 1,577 s each on 16 vCPUs (AMD EPYC, Intel Xeon).", "r²SCAN levels of a strained layer, without and with spin–orbit coupling, in VASP, 2 runs (32 atoms): 516 to 665 s each on 16 vCPUs (AMD EPYC, Intel Xeon).", "r²SCAN relaxation of the superlattice in VASP, 2 runs (96 atoms): 923 to 2,613 s each on 60 vCPUs (AMD EPYC, Intel Xeon)."]}